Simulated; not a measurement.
{"formula": "C13H13Cl2CuN3OS", "space_group": "P-1", "property": "electric field gradients and quadrupole couplings", "method": {"name": "r²SCAN+rVV10", "program": "dft", "known_error": "In our tests on 74 crystals, none a known magnet or with a U, 83 quadrupole couplings lay typically 10% from the measured ones, but small ones can be far off, and in four salts with nearly degenerate d orbitals Fe's Mössbauer splittings were mostly 1.6 to 3 times too large."}, "notes": ["The gradients are for atoms at rest. Vzz is the tensor's principal value of largest size. A coupling is the size of eQVzz/h, for the isotope's tabulated quadrupole moment Q (Stone, IAEA, INDC(NDS)-0833, 2021). A site's number counts its element's sites in the structure's order.", "The gradients are those of the magnetic state, whose order, uneven filling of the orbitals or slight distortion can give a site a gradient or an asymmetry that the structure's symmetry forbids. Where it makes a site's atoms differ, the largest is given. An NQR line leaves out the hyperfine field of that order, which would split it.", "Our tests had no ²H, and no ¹⁴N in a molecule. Where water or a CH₃, NH₃ or NH₄ group turns, a measured coupling is an average, and can be far smaller.", "The remaining notes are on the crystal's structure and ground state.", "r²SCAN binds monovalent Cu in oxides too weakly against divalent Cu and the metal, by about 0.1 eV for each Cu atom in our test against measurement. So it makes Cu₂O unstable against CuO and Cu, though the real one is stable. r²SCAN binds monovalent Cu in halides too weakly against divalent Cu and the metal, by 0.3 to 0.5 eV for each Cu atom in our tests against measurement. So it makes the real CuCl, CuBr and CuI unstable, and halides with less Cu too stable.", "Without a U, the gap in r²SCAN+rVV10 of a compound with moments on an open d shell can be several times too narrow.", "r²SCAN+rVV10 can choose the wrong magnetic order, or give one to a crystal that really has none."], "caution": "Some of these results are doubtful; see the notes after them.", "structure": {"cell": {"a": 7.715, "b": 8.958, "c": 10.367, "alpha": 91.33, "beta": 98.42, "gamma": 95.44}, "sites": [["N", "2i", 0.0983, 0.1709, 0.1019], ["N", "2i", 0.1374, 0.0008, 0.2618], ["N", "2i", 0.161, 0.7363, 0.006], ["H", "2i", 0.0559, 0.6625, 0.6611], ["H", "2i", 0.1175, 0.4698, 0.7606], ["H", "2i", 0.179, 0.1174, 0.675], ["H", "2i", 0.208, 0.5031, 0.2559], ["H", "2i", 0.2325, 0.1935, 0.1172], ["H", "2i", 0.2551, 0.3106, 0.9306], ["H", "2i", 0.2676, 0.0245, 0.2547], ["H", "2i", 0.3529, 0.761, 0.6185], ["H", "2i", 0.3662, 0.4552, 0.6586], ["H", "2i", 0.3746, 0.6407, 0.1003], ["H", "2i", 0.3837, 0.9155, 0.4267], ["H", "2i", 0.4276, 0.2681, 0.683], ["H", "2i", 0.4518, 0.6054, 0.4074], ["Cu", "2i", 0.3258, 0.855, 0.9091], ["C", "2i", 0.0127, 0.2515, 0.0036], ["C", "2i", 0.0234, 0.063, 0.1734], ["C", "2i", 0.0377, 0.413, 0.8257], ["C", "2i", 0.0635, 0.1467, 0.6125], ["C", "2i", 0.0791, 0.2354, 0.5051], ["C", "2i", 0.0704, 0.7311, 0.5779], ["C", "2i", 0.1042, 0.9067, 0.3636], ["C", "2i", 0.1159, 0.3243, 0.9195], ["C", "2i", 0.1418, 0.5726, 0.184], ["C", "2i", 0.2354, 0.6492, 0.0988], ["C", "2i", 0.2366, 0.786, 0.5534], ["C", "2i", 0.2543, 0.8726, 0.4465], ["C", "2i", 0.4173, 0.3595, 0.6155], ["O", "2i", 0.138, 0.9768, 0.8429], ["S", "2i", 0.2861, 0.2984, 0.4614], ["Cl", "2i", 0.4853, 0.6676, 0.8664], ["Cl", "2i", 0.4893, 0.9628, 0.1588]], "relaxed_in": "r²SCAN+rVV10", "starting_structure": "a measured one from the Crystallography Open Database"}, "values": {"sites": {"N1": {"Vzz_1e21_V_per_m2": -8.17, "asymmetry": 0.34, "isotope": "14N", "quadrupole_coupling_size_MHz": 4.04, "highest_NQR_line_MHz": 3.37}, "N2": {"Vzz_1e21_V_per_m2": -7.48, "asymmetry": 0.41, "isotope": "14N", "quadrupole_coupling_size_MHz": 3.7, "highest_NQR_line_MHz": 3.15}, "N3": {"Vzz_1e21_V_per_m2": -4.56, "asymmetry": 0.6, "isotope": "14N", "quadrupole_coupling_size_MHz": 2.26, "highest_NQR_line_MHz": 2.03}, "H1": {"Vzz_1e21_V_per_m2": 2.94, "asymmetry": 0.07, "isotope": "2H", "quadrupole_coupling_size_MHz": 0.203, "highest_NQR_line_MHz": 0.156}, "H2": {"Vzz_1e21_V_per_m2": 2.88, "asymmetry": 0.05, "isotope": "2H", "quadrupole_coupling_size_MHz": 0.199, "highest_NQR_line_MHz": 0.152}, "H3": {"Vzz_1e21_V_per_m2": 2.85, "asymmetry": 0.08, "isotope": "2H", "quadrupole_coupling_size_MHz": 0.197, "highest_NQR_line_MHz": 0.151}, "H4": {"Vzz_1e21_V_per_m2": 2.8, "asymmetry": 0.07, "isotope": "2H", "quadrupole_coupling_size_MHz": 0.193, "highest_NQR_line_MHz": 0.148}, "H5": {"Vzz_1e21_V_per_m2": 3.04, "asymmetry": 0.24, "isotope": "2H", "quadrupole_coupling_size_MHz": 0.21, "highest_NQR_line_MHz": 0.17}, "H6": {"Vzz_1e21_V_per_m2": 2.79, "asymmetry": 0.1, "isotope": "2H", "quadrupole_coupling_size_MHz": 0.193, "highest_NQR_line_MHz": 0.149}, "H7": {"Vzz_1e21_V_per_m2": 3.1, "asymmetry": 0.25, "isotope": "2H", "quadrupole_coupling_size_MHz": 0.214, "highest_NQR_line_MHz": 0.174}, "H8": {"Vzz_1e21_V_per_m2": 2.79, "asymmetry": 0.05, "isotope": "2H", "quadrupole_coupling_size_MHz": 0.193, "highest_NQR_line_MHz": 0.147}, "H9": {"Vzz_1e21_V_per_m2": 2.79, "asymmetry": 0.02, "isotope": "2H", "quadrupole_coupling_size_MHz": 0.193, "highest_NQR_line_MHz": 0.146}, "H10": {"Vzz_1e21_V_per_m2": 2.79, "asymmetry": 0.09, "isotope": "2H", "quadrupole_coupling_size_MHz": 0.193, "highest_NQR_line_MHz": 0.149}, "H11": {"Vzz_1e21_V_per_m2": 2.84, "asymmetry": 0.09, "isotope": "2H", "quadrupole_coupling_size_MHz": 0.196, "highest_NQR_line_MHz": 0.152}, "H12": {"Vzz_1e21_V_per_m2": 2.73, "asymmetry": 0.04, "isotope": "2H", "quadrupole_coupling_size_MHz": 0.189, "highest_NQR_line_MHz": 0.143}, "H13": {"Vzz_1e21_V_per_m2": 2.77, "asymmetry": 0.05, "isotope": "2H", "quadrupole_coupling_size_MHz": 0.192, "highest_NQR_line_MHz": 0.146}, "Cu": {"Vzz_1e21_V_per_m2": -11.0, "asymmetry": 0.62, "Vzz_axis": "at 77° to its shortest bond (to O)", "isotope": "63Cu", "quadrupole_coupling_size_MHz": 58.4, "highest_NQR_line_MHz": 31.0}, "C1": {"Vzz_1e21_V_per_m2": -2.35, "asymmetry": 0.2}, "C2": {"Vzz_1e21_V_per_m2": 1.9, "asymmetry": 0.45}, "C3": {"Vzz_1e21_V_per_m2": 3.99, "asymmetry": 0.06}, "C4": {"Vzz_1e21_V_per_m2": 2.06, "asymmetry": 0.52}, "C5": {"Vzz_1e21_V_per_m2": -2.54, "asymmetry": 0.46}, "C6": {"Vzz_1e21_V_per_m2": 2.17, "asymmetry": 0.31}, "C7": {"Vzz_1e21_V_per_m2": -3.16, "asymmetry": 0.12}, "C8": {"Vzz_1e21_V_per_m2": 2.38, "asymmetry": 0.53}, "C9": {"Vzz_1e21_V_per_m2": 2.66, "asymmetry": 0.06}, "C10": {"Vzz_1e21_V_per_m2": -3.29, "asymmetry": 0.86}, "C11": {"Vzz_1e21_V_per_m2": 3.24, "asymmetry": 0.02}, "C12": {"Vzz_1e21_V_per_m2": 2.13, "asymmetry": 0.4}, "C13": {"Vzz_1e21_V_per_m2": 2.75, "asymmetry": 0.1}, "O": {"Vzz_1e21_V_per_m2": 11.6, "asymmetry": 0.92, "isotope": "17O", "quadrupole_coupling_size_MHz": 7.21, "highest_NQR_line_MHz": 1.93}, "S": {"Vzz_1e21_V_per_m2": -25.2, "asymmetry": 0.68, "isotope": "33S", "quadrupole_coupling_size_MHz": 42.4, "highest_NQR_line_MHz": 22.7}, "Cl1": {"Vzz_1e21_V_per_m2": 12.5, "asymmetry": 0.27, "isotope": "35Cl", "quadrupole_coupling_size_MHz": 24.7, "highest_NQR_line_MHz": 12.5}, "Cl2": {"Vzz_1e21_V_per_m2": 10.4, "asymmetry": 0.39, "isotope": "35Cl", "quadrupole_coupling_size_MHz": 20.5, "highest_NQR_line_MHz": 10.5}}}, "ground_state": {"method": "r²SCAN+rVV10", "program": "dft", "energy_above_hull_meV_per_atom": 222, "magnetic_order": "ferromagnetic", "kind_of_order_is_decided_in_this_method": false}, "notes_on_the_results": {"notes": ["By Löwdin's projections, Cu's d orbitals hold 9.36 electrons, and dxy + dx²−y² − (dxz + dyz)/2 − dz² is −0.54, with z along the axis of Vzz. These counts move charge from anions to cations, so they compare only between sites with like neighbours, and to about 0.03 electron. A positive imbalance makes Vzz more positive, but uneven p orbitals, which aren't counted, often outweigh it.", "Where the asymmetry is near 1, Vzz's sign and axis say little.", "The remaining notes are on the crystal's structure and ground state.", "The magnetic order is undecided, since the lowest states are too close to rank with confidence."]}, "run_times": {"this_property": ["r²SCAN+rVV10 single point with electric field gradients (68 atoms, 60 k-points, spin-polarised): 3.2 min on 16 vCPUs (Intel Xeon).", "r²SCAN+rVV10 single point (68 atoms, 60 k-points, spin-polarised): 2.9 min on 16 vCPUs (Intel Xeon).", "Together these used 97 vCPU-minutes."]}}